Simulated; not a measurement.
{"material": "amorphous Si₅₂B₄₈ oxide", "nominal_atomic_percent": {"B": 17.39, "O": 63.77, "Si": 18.84}, "how_its_cells_were_made": "The learned potential PET-MAD-S 1.6 cooled 6 melts of about 101 atoms (starting temperature 4300 to 4500 K) at 120 K/ps, with its pressure corrected to DFT's, to 45% of their starting temperature, and then to 300 K in a few ps. VASP, in r²SCAN+rVV10 without spin, then relaxed each glass's atoms and volume at 0 K. Springs kept the hot anions from pairing. So fast a quench leaves more disorder than a real glass has, and the composition may really crystallise or unmix.", "cell": "Number 1 of 6. One cell's values scatter about the glass's.", "atoms_in_the_cell": {"B": 18, "O": 65, "Si": 19}, "structure": {"method": "A learned potential's quench, last relaxed in r²SCAN+rVV10 by our DFT code.", "cubic_cell_side_angstrom": 11.138, "positions_angstrom": {"B": [[4.2, 10.98, 1.75], [4.58, 4.87, 2.36], [6.45, 0.73, 1.7], [6.26, 9.8, 6.08], [6.87, 5.08, 2.37], [7.79, 6.04, 5.97], [11.1, 3.88, 1.92], [10.23, 3.01, 6.39], [7.06, 2.73, 3.04], [4.61, 6.79, 3.92], [2.93, 0.55, 6.78], [10.07, 1.7, 9.99], [0.11, 9.39, 7.34], [4.54, 2.34, 2.17], [3.18, 7.12, 7.75], [1.27, 5.14, 0.48], [7.38, 5.68, 9.69], [8.42, 6.58, 3.42]], "O": [[11.0, 1.42, 9.05], [4.1, 3.59, 2.44], [0.91, 8.99, 6.31], [9.85, 10.1, 2.37], [10.55, 1.19, 3.58], [1.87, 0.62, 7.65], [7.01, 4.04, 3.29], [5.67, 10.87, 1.98], [4.07, 3.69, 10.63], [1.48, 4.41, 10.47], [9.32, 7.58, 3.18], [5.7, 10.34, 4.92], [11.06, 8.61, 8.43], [8.29, 4.9, 9.02], [5.35, 3.04, 8.45], [4.36, 4.11, 6.34], [11.07, 1.94, 6.47], [2.24, 6.0, 0.91], [4.58, 6.52, 5.24], [6.1, 5.23, 9.85], [3.97, 10.48, 0.43], [10.07, 3.85, 7.44], [3.06, 10.6, 5.97], [8.09, 1.95, 3.4], [7.48, 9.33, 3.18], [10.52, 2.09, 0.08], [1.81, 8.43, 1.84], [7.76, 6.87, 10.19], [7.85, 6.0, 2.3], [5.3, 7.88, 3.45], [9.57, 3.19, 5.2], [3.53, 10.26, 2.77], [2.65, 8.48, 4.43], [3.33, 8.05, 10.81], [6.78, 8.55, 5.71], [4.84, 9.57, 9.26], [0.1, 5.02, 1.2], [0.76, 0.35, 1.39], [0.77, 7.54, 10.62], [6.35, 10.4, 7.28], [10.0, 3.67, 2.71], [5.85, 8.46, 0.25], [1.01, 10.23, 3.61], [5.74, 5.15, 1.64], [2.06, 1.94, 10.73], [3.33, 8.25, 7.0], [3.82, 1.3, 1.82], [8.74, 1.57, 9.73], [8.43, 8.64, 0.81], [10.67, 6.05, 8.74], [2.02, 6.84, 8.41], [4.23, 6.23, 7.79], [8.92, 6.12, 6.73], [7.87, 6.26, 4.62], [6.6, 2.86, 10.74], [4.02, 5.86, 3.08], [7.47, 9.34, 9.53], [2.74, 3.27, 8.42], [0.98, 2.95, 1.85], [6.36, 0.56, 9.55], [7.49, 0.81, 0.84], [3.86, 1.56, 6.73], [6.61, 5.61, 6.57], [6.02, 2.06, 2.32], [10.65, 10.62, 7.3]], "Si": [[4.99, 5.61, 6.48], [11.09, 11.05, 2.74], [9.49, 5.26, 7.99], [2.28, 9.35, 3.1], [0.28, 0.87, 7.61], [7.36, 8.31, 10.79], [8.79, 8.9, 2.35], [2.47, 9.09, 5.93], [9.62, 2.48, 3.74], [6.27, 8.98, 4.16], [6.27, 10.23, 8.87], [2.59, 3.32, 10.04], [4.49, 9.17, 10.81], [2.05, 7.56, 0.5], [0.58, 7.25, 9.03], [4.05, 2.98, 7.47], [5.52, 3.73, 9.9], [7.33, 1.44, 10.47], [0.88, 1.8, 0.69]]}}, "density": {"method": "The volume that VASP's r²SCAN+rVV10 gave after the learned potential's quench.", "known_error": "It was 4% from the measured density (root mean square) in 45 oxide glasses and dense films.", "g_per_cm3": 2.13}, "thermal_conductivity": {"method": "Calculated by the harmonic theory of Allen and Feldman, in r²SCAN+rVV10 without spin, by our plane-wave PAW DFT code. That relaxed the cell's atoms again at its volume, to 0.003 eV/Å, and found its force constants by perturbation theory, at 500 eV and Γ. They were interpolated to 4×4×4 wavevectors, with the long-ranged forces of the Born charges. A mode's diffusivity sums its couplings to the others by the heat flux, and we gave that sum's delta function a Gaussian's standard deviation of 1.8 meV, which is four spacings of the lower half of the modes. The modes have Bose–Einstein statistics, and the structure is frozen at every temperature. Anharmonicity, the long free paths of sound waves, any electrons' heat and a film's interfaces are left out.", "known_error": "It usually reads low, and it failed its check on films. For about 55 bulk oxide glasses at room temperature, it gave a median 0.8 of the measured value, and 0.65 to 1.1 for eight in ten. About a quarter of those were measured as diffusivities, which we multiplied by our own heat capacities. For 19 oxide and nitride films the median was 0.8 too, but that range was 0.5 to 1.6, and it predicted the changes between one laboratory's films no better than assuming none. In–Zn and In–Ga–Zn oxides read 0.45 to 0.75, and no oxide of Hf or Zr could be checked. Other temperatures are nearly unchecked, and the cold values can be much lower still, as Si₃N₄'s was at 100 K.", "at_300_k_w_per_m_k": 0.763, "along_x_y_and_z_at_300_k_w_per_m_k": [0.741, 0.844, 0.702], "by_temperature_w_per_m_k": {"100 K": 0.38, "150 K": 0.521, "200 K": 0.624, "250 K": 0.702, "300 K": 0.763, "400 K": 0.851, "500 K": 0.91, "600 K": 0.95}}, "dielectric_response": {"method": "Perturbation theory in r²SCAN+rVV10 by our DFT code, on a shifted 2×2×2 mesh, with the ions' part from the harmonic modes at Γ. One soft mode can dominate that part in a cell.", "known_error": "These weren't themselves checked against measurements. In 356 oxide cells both constants were a median 2% above those of a method in VASP, whose static constant erred by about 25% against measured oxides. That one was 1.6 to 1.8 times too high for five of nine films with much La or Zr, and only 0.4 to 0.6 of the four highest measured constants, those of Nb₂O₅, SrTa₂O₆, LaLuO₃ and a bismuth borate.", "electronic_dielectric_constant": 2.18, "static_dielectric_constant": 3.7, "mean_born_charges_e": {"B": 2.25, "O": -1.57, "Si": 3.24}}, "run_times": ["r²SCAN+rVV10 relaxation, perturbation theory with a field and Allen–Feldman sums in our DFT code (102 atoms): 504 s on 16 vCPUs (AMD EPYC)."]}